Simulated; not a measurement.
{"formula": "NbCo4Ru", "space_group": "F-43m", "property": "magnetic ground state among collinear orders", "method": {"name": "r²SCAN", "program": "our DFT code", "known_error": "On metals of V to Ni other than oxides and halides in our tests, it told rightly whether a magnet has a net moment or is an antiferromagnet in 82 of 96, made strong magnets' net moments 14% too large on average, and gave moments to 13 of 22 that have no magnetic order. Its competing phases and elements may have used any of our builds. Put on one zero, their energies agreed within 0.13 meV per atom in nine of ten, but about one magnetic run in fifty ended in another state."}, "notes": ["The moments are spins alone, and a site's is that within a sphere whose radius is about 0.4 of its atom's shortest bond.", "Moments that are too large can reverse the polarisation's sign, as they do in iron.", "r²SCAN puts the magnetic metals Cr, Fe and Co too low in energy beside many of their compounds, so one that has been made can seem unstable, most of all where that element is among its competing phases.", "In our tests r²SCAN made most magnetic metals' net moments too large, a few by over half. A weak moment can be several times too large, and even a large one may not be real."], "caution": "Some of these results are doubtful; see the notes after them.", "structure": {"cell": {"a": 6.664}, "sites": [["Nb", "4a", 0, 0, 0], ["Co", "16e", 0.625, 0.625, 0.625], ["Ru", "4c", 0.25, 0.25, 0.25]], "relaxed_in": "r²SCAN", "starting_structure": "a calculated one from the Alexandria database"}, "values": {"magnetic_order": "ferromagnetic", "kind_of_order_is_decided_in_this_method": true, "net_moment_μB_per_formula_unit": 7.51, "magnetisation_T": 1.18, "site_moments_μB": {"Nb": -0.4, "Co": 1.89, "Ru": 0.99}, "spin_polarisation_at_fermi_level_percent": -17, "list_of_orders": [{"order": "parallel spins", "energy_meV_per_magnetic_atom": 0}, {"order": "spins opposed in 1/4 of the Co–Co pairs at 2.36 Å and half of the Co–Ru pairs at 2.76 Å (0.3 μB on Ru)", "energy_meV_per_magnetic_atom": 145}, {"order": "spins opposed in 1/4 of the Co–Co pairs at 2.36 Å and 1/4 of the Co–Ru pairs at 2.76 Å (0.6 μB on Ru)", "energy_meV_per_magnetic_atom": 150}]}, "ground_state": {"method": "r²SCAN", "program": "our DFT code", "energy_above_hull_meV_per_atom": 13}, "repeats": [{"of": "relaxation and ground state", "report": ["VASP relaxed NbCo₄Ru again in r²SCAN, from our DFT code's structure but with its own starting spins, with VASP's own PAW files and energies of the elements. Our DFT code's values are in brackets.", "It has space group F-43m, with a = 6.664 Å (6.664 Å).", "Formation energy: −0.089 eV per atom (−0.090).", "Volume: 12.33 Å³ per atom (12.33).", "Gap: 0.00 eV (0.00).", "Net moment: 7.49 μB per formula unit (7.51).", "Largest site moment: 1.89 μB (1.89).", "Magnetism: ferromagnetic, with a net moment of 7.49 μB per formula unit (μ₀M = 1.181 T). The moments within atomic spheres, whose radii are about 0.4 of each atom's shortest bond and so grow with it, are Nb −0.40, Co 1.89, Ru 0.98 μB. The opposed moments on Nb are too small to count in the order's name, and over 0.5 μB they would make it ferrimagnetic.", "This is the lowest state found from 12 collinear starts. On the structure relaxed from parallel spins, rougher runs with fewer k-points give the states these energies in meV per Co or Ru atom, by the share of pairs that are opposed: parallel, 0; 1/4 of Co–Co at 2.36 Å and half of Co–Ru at 2.76 Å (0.3 μB on Ru), +144; 1/4 of Co–Co at 2.36 Å and 1/4 of Co–Ru at 2.76 Å (0.6 μB on Ru), +149. With each relaxed and with the full k-points, the best other state (1/4 of Co–Co at 2.36 Å and 1/4 of Co–Ru at 2.76 Å) lies 125 meV per Co or Ru atom higher. The list leaves out further states, from +157 up."], "run_times": {"this_calculation": ["VASP, r²SCAN single point, 10 runs: from 2.0 min (6 atoms, 432 k-points, light settings) to 31 min (12 atoms, 216 k-points, spin-polarised, light settings) on 4 vCPUs (AMD EPYC), summing to 95 min.", "VASP, r²SCAN single point, 7 runs (12 atoms, spin-polarised): from 6.5 min (256 k-points, light settings) to 22 min (216 k-points, light settings) on 16 vCPUs, summing to 1.8 h.", "The learned potential PET-OMat, finite-difference Hessian to precondition DFT's relaxation, 4 runs: from 11 s to 11 s (both of those: 6 atoms) on 4 vCPUs (AMD EPYC), summing to 44 s.", "VASP, r²SCAN relaxation, 4 runs (spin-polarised): from 3.5 min (6 atoms, 7×7×7 k-mesh, 2 steps) to 64 min (12 atoms, 196 k-points, 7 steps) on 16 vCPUs (AMD EPYC), summing to 2.1 h.", "VASP, r²SCAN single point with band energies (6 atoms, 9×9×9 k-mesh, bands at 68 k-points, spin-polarised): 4.2 min on 16 vCPUs (AMD EPYC).", "Together these used 71 vCPU-hours."]}}], "notes_on_the_results": {"notes": ["By their coarse meshes of k-points, the list's energies can be several meV off.", "The polarisation is averaged over about 0.1 eV, and is negative since it favours the minority spin.", "The opposed moments on Nb are too small to count in the order's name, and over 0.5 μB they would make it ferrimagnetic.", "This is the lowest state found from 12 collinear starts. The list's distances and energies, per Co or Ru atom, are from rougher runs with fewer k-points, on the structure relaxed from parallel spins. With the two compared states relaxed and with the full k-points, the best other state (spins opposed in 1/4 of the Co–Co pairs at 2.36 Å and 1/4 of Co–Ru at 2.76 Å) lies 126 meV per Co or Ru atom higher. The list leaves out further states, from +159 up.", "The ground state leaves out spin–orbit coupling, which is strong on Ru, and can change or remove the moments, and with them the order and any gap."]}}